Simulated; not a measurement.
{"material": "amorphous SiO₂/largely crystalline HfO₂ with an oxide layer of 50% Nb and 50% W", "family": "dipole layers between amorphous silica and largely crystalline hafnia", "design": {"dopant": "W", "codopant": "Nb", "share": 50}, "added_cations_1e14_per_cm2": {"Nb": 3.63, "W": 3.63}, "method": "Learned potentials made this structure. NEP89 quenched the two films, and PET-MAD relaxed them, and then, with every mass set to 25 u, melted the middle of the stack at 5000 K, held it at 3200 K for 4.5 ps, cooled it to 1400 K in 9 ps and then to 100 K, and relaxed it. r²SCAN at 500 eV (PAW, Γ point, dipole correction) then relaxed it for up to 12 steps, towards 0.12 eV/Å. Atoms tagged 0 stayed where the potentials put them, and those tagged 2 moved as one body. The undoped stacks' and crystalline oxides' values were calculated beforehand in the DFT code, with the same PAW files. A threshold shift is the vacuum step of a blank, which is the same stack with a layer of HfO₂, less this stack's.", "check_against_measurements": "This method missed its check: for six elements, differences between mean shifts were 0.32 V off, where 0.25 was allowed and predicting no change gives 0.44. That supports a large change's direction, and not its size. The other quantities are unchecked. No measured shift was compared for Nb. No measured shift was compared for W.", "limits": "There is no silicon channel, gate metal or fixed charge, and the layer was put at the interface by hand. The potentials have no explicit long-range electrostatics. PET-MAD's energies favour large dipoles more than r²SCAN's do, so it probably exaggerates differences between layers. The slab's free faces can set its gap. The melt's height is fixed by an assumed volume for each oxide, which the added thickness mostly repeats.", "note": "This is one small glass. Its step scatters from glass to glass by 0.6 to 1.2 V, depending on the layer, so only the mean of many is a prediction. A state's shares are as the DFT code divides it among the atoms, and another division would give other shares.", "zero_of_the_shifts": "The blank only adds HfO₂ to HfO₂, which should shift nothing, yet its vacuum step lies 0.26 ± 0.05 V from that of the stack with no layer, for an unknown cause. So the zero of these shifts is unsure by about that much, and those from the blank were mostly more negative than the measured ones. This layer's mean shift is negative from the blank and positive from the stack with no layer, so the calculation doesn't show which way it moves a threshold.", "threshold_shift_of_all_cells_V": {"mean": -0.251, "standard_error": 0.067, "cells": 125, "mean_from_the_stack_with_no_layer": 0.015}, "r2SCAN": {"vacuum_step_hafnia_less_silica_eV": -0.792, "slab_gap_eV": 1.719, "highest_filled_state_shares": {"O": 0.94, "Si": 0.0, "Hf": 0.06, "Nb": 0.0, "W": 0.0}, "lowest_empty_state_shares": {"O": 0.34, "Si": 0.01, "Hf": 0.01, "Nb": 0.59, "W": 0.05}, "threshold_shift_V": -1.103, "largest_force_left_eV_per_angstrom": 0.075, "dopants": {"Nb": {"effective_coordination_number": 5.06, "oxygen_bond_angstrom": 1.943, "share_of_its_oxygens_on_Si": 0.33, "share_of_its_oxygens_on_Hf": 0.39}, "W": {"effective_coordination_number": 4.61, "oxygen_bond_angstrom": 1.826, "share_of_its_oxygens_on_Si": 0.11, "share_of_its_oxygens_on_Hf": 0.53}}, "Si_O_Si_bridges": 44, "oxygens_on_one_Si": 8, "O_O_bonds": 0}, "structure_from_the_learned_potentials": {"cell_angstrom": [10.5, 10.5, 30.0], "elements": "O O O O Si Si O Si Si Si Si O O Si O O O O Si O O O Si O O O Si Si O Si Si Si Si O O O O Si O O O Si O Si O O O O Si O O O O O O Si Si O Si O O O O O Si O O O O Si O O Hf O O O O O O O O O O O O O O Hf O Hf O Hf O O Hf O O O O O Hf Hf O Hf O O O O O Hf O Hf Hf Hf O Hf O Hf O Hf O O O O O O Hf Hf Hf O Hf O O O Hf Hf Hf O O O O Hf Hf O Nb O W O O Nb W O O O Nb O O O O O W O O O O O Nb O O O W O O O", "tags": "111001101011111101001001001001000101011101111011100000110100111010100101112111121122211222112212121121212222222112221212121211122212112121121112111111111111111111111111111111", "positions_angstrom": [[0.981, 2.123, 14.228], [1.205, 5.718, 10.863], [9.15, 4.194, 19.114], [1.158, 9.436, 7.168], [10.282, 9.322, 7.975], [7.593, 8.772, 12.542], [0.508, 2.37, 20.767], [3.871, 9.848, 6.483], [0.099, 3.353, 13.722], [7.702, 5.45, 6.434], [3.605, 0.327, 9.299], [4.238, 7.466, 10.64], [1.291, 4.277, 13.045], [6.505, 6.13, 12.45], [3.984, 8.831, 12.802], [9.467, 2.995, 12.592], [6.388, 6.367, 6.235], [0.429, 0.662, 11.561], [8.786, 3.986, 8.827], [4.925, 8.612, 6.313], [10.24, 4.626, 9.005], [4.45, 1.598, 8.804], [5.206, 7.167, 6.996], [8.611, 1.077, 10.72], [5.641, 7.363, 8.561], [8.546, 9.056, 5.395], [3.779, 7.385, 13.512], [4.771, 2.083, 7.291], [7.656, 3.997, 5.7], [1.17, 4.561, 9.718], [1.164, 9.407, 5.557], [3.706, 4.853, 7.891], [9.131, 0.048, 5.798], [4.7, 5.047, 9.196], [3.899, 6.18, 6.955], [8.191, 3.553, 10.278], [9.299, 10.493, 7.427], [8.325, 2.479, 11.511], [6.978, 2.2, 12.398], [7.147, 5.97, 17.48], [9.624, 7.906, 7.514], [9.687, 10.372, 10.898], [1.292, 3.092, 10.408], [6.17, 3.276, 13.334], [4.35, 10.16, 10.542], [0.422, 7.996, 5.149], [2.141, 0.794, 9.715], [6.43, 6.175, 10.84], [5.232, 6.458, 9.811], [3.931, 3.467, 7.059], [6.352, 2.299, 7.159], [4.395, 0.877, 6.248], [0.125, 0.099, 5.091], [2.744, 9.601, 5.298], [6.874, 4.631, 12.778], [1.634, 1.61, 11.013], [9.46, 7.758, 5.879], [8.982, 9.301, 11.924], [7.792, 2.586, 6.505], [8.871, 6.288, 5.658], [5.139, 6.534, 13.233], [6.296, 7.766, 19.415], [7.725, 7.158, 12.902], [8.246, 1.367, 5.516], [4.723, 8.857, 11.359], [8.867, 2.793, 7.716], [2.693, 1.712, 12.2], [2.251, 5.004, 8.59], [7.91, 5.144, 8.04], [1.212, 5.785, 12.464], [3.472, 9.816, 8.071], [10.21, 9.543, 9.59], [3.947, 0.446, 16.967], [3.419, 7.744, 19.252], [1.512, 9.453, 24.906], [3.365, 5.927, 21.336], [0.578, 5.871, 20.725], [3.527, 4.398, 19.015], [4.574, 3.229, 13.164], [6.754, 5.955, 24.909], [3.143, 9.514, 21.232], [1.286, 3.679, 17.62], [1.826, 7.703, 23.089], [9.57, 9.458, 24.856], [9.566, 5.962, 24.864], [2.739, 9.281, 17.135], [1.978, 1.108, 16.468], [5.607, 0.705, 24.477], [4.357, 4.212, 22.896], [8.199, 5.959, 23.387], [6.075, 0.785, 19.073], [4.629, 7.626, 20.809], [4.357, 0.706, 22.891], [7.082, 4.207, 23.093], [7.22, 5.981, 19.604], [7.081, 0.707, 23.093], [0.524, 9.259, 20.652], [4.313, 5.965, 24.854], [8.509, 5.958, 21.228], [6.264, 4.2, 19.347], [5.611, 4.207, 24.481], [4.512, 0.824, 20.748], [7.081, 7.707, 23.095], [9.848, 4.01, 17.251], [1.83, 0.705, 23.089], [9.609, 0.707, 22.903], [9.568, 2.457, 24.858], [6.756, 9.457, 24.909], [1.827, 4.209, 23.083], [2.945, 9.455, 23.373], [4.314, 9.458, 24.846], [9.981, 0.667, 20.781], [2.238, 9.264, 19.418], [0.364, 0.705, 24.484], [9.608, 4.209, 22.904], [5.606, 7.706, 24.482], [8.602, 0.757, 19.348], [0.365, 4.206, 24.485], [8.956, 7.445, 19.121], [0.362, 7.704, 24.487], [8.474, 9.404, 21.214], [1.511, 5.952, 24.907], [10.244, 9.71, 16.491], [1.511, 2.459, 24.9], [4.021, 2.416, 17.422], [3.328, 2.486, 21.252], [7.231, 2.432, 19.608], [2.947, 5.957, 23.376], [8.197, 9.457, 23.385], [4.314, 2.458, 24.845], [10.124, 4.105, 20.908], [6.755, 2.456, 24.905], [3.489, 0.333, 18.994], [7.921, 9.12, 17.558], [8.199, 2.456, 23.384], [10.024, 7.485, 20.904], [2.946, 2.458, 23.371], [5.806, 2.411, 21.007], [8.478, 2.551, 21.233], [9.609, 7.704, 22.903], [7.75, 0.763, 15.837], [4.535, 4.241, 20.815], [7.164, 9.607, 19.66], [4.356, 7.705, 22.893], [2.206, 7.554, 16.445], [9.789, 2.037, 16.786], [0.417, 0.723, 17.136], [2.595, 5.903, 17.036], [5.666, 9.584, 21.001], [3.028, 2.369, 14.009], [6.678, 4.599, 16.361], [7.669, 5.558, 15.044], [7.677, 3.371, 17.228], [5.547, 9.756, 16.336], [9.581, 7.9, 17.376], [4.928, 4.752, 16.655], [6.342, 8.911, 11.538], [6.464, 3.294, 14.923], [5.8, 5.937, 21.035], [9.99, 4.307, 14.965], [3.115, 3.999, 17.31], [10.288, 6.342, 13.096], [2.457, 6.655, 12.96], [7.169, 9.454, 13.954], [0.739, 0.448, 18.86], [0.817, 7.966, 18.109], [9.375, 6.353, 14.759], [3.546, 7.626, 15.087], [2.897, 3.693, 15.401], [8.618, 8.006, 15.498], [7.262, 9.651, 15.827], [9.66, 6.012, 16.806], [3.911, 1.072, 14.921], [0.641, 7.37, 15.436]]}, "structure_after_r2SCAN": {"cell_angstrom": [10.5, 10.5, 30.0], "elements": "O O O O Si Si O Si Si Si Si O O Si O O O O Si O O O Si O O O Si Si O Si Si Si Si O O O O Si O O O Si O Si O O O O Si O O O O O O Si Si O Si O O O O O Si O O O O Si O O Hf O O O O O O O O O O O O O O Hf O Hf O Hf O O Hf O O O O O Hf Hf O Hf O O O O O Hf O Hf Hf Hf O Hf O Hf O Hf O O O O O O Hf Hf Hf O Hf O O O Hf Hf Hf O O O O Hf Hf O Nb O W O O Nb W O O O Nb O O O O O W O O O O O Nb O O O W O O O", "tags": "111001101011111101001001001001000101011101111011100000110100111010100101112111121122211222112212121121212222222112221212121211122212112121121112111111111111111111111111111111", "positions_angstrom": [[1.157, 1.985, 14.23], [1.262, 5.642, 10.878], [9.498, 3.998, 19.138], [1.158, 9.436, 7.168], [10.282, 9.322, 7.975], [7.698, 8.667, 12.498], [0.993, 2.202, 20.739], [3.871, 9.848, 6.483], [0.276, 3.21, 13.712], [7.702, 5.45, 6.434], [3.642, 0.305, 9.305], [4.318, 7.411, 10.663], [1.452, 4.152, 13.033], [6.657, 6.031, 12.363], [4.089, 8.753, 12.803], [9.618, 2.921, 12.586], [6.388, 6.367, 6.235], [0.536, 0.601, 11.594], [8.786, 3.986, 8.827], [4.925, 8.612, 6.313], [10.247, 4.623, 8.993], [4.45, 1.598, 8.804], [5.206, 7.167, 6.996], [8.762, 1.073, 10.67], [5.641, 7.363, 8.561], [8.546, 9.056, 5.395], [3.953, 7.28, 13.473], [4.771, 2.083, 7.291], [7.656, 3.997, 5.7], [1.175, 4.522, 9.704], [1.164, 9.407, 5.557], [3.706, 4.853, 7.891], [9.131, 0.048, 5.798], [4.714, 5.022, 9.176], [3.899, 6.18, 6.955], [8.256, 3.534, 10.295], [9.299, 10.493, 7.427], [8.455, 2.44, 11.504], [7.129, 2.105, 12.39], [7.403, 5.814, 17.496], [9.624, 7.906, 7.514], [9.788, 10.343, 10.903], [1.291, 3.042, 10.37], [6.34, 3.189, 13.326], [4.403, 10.106, 10.523], [0.422, 7.996, 5.149], [2.175, 0.755, 9.712], [6.504, 6.065, 10.76], [5.278, 6.415, 9.795], [3.931, 3.467, 7.059], [6.352, 2.299, 7.159], [4.395, 0.877, 6.248], [0.125, 0.099, 5.091], [2.744, 9.601, 5.298], [7.018, 4.543, 12.735], [1.7, 1.586, 11.008], [9.46, 7.758, 5.879], [9.06, 9.294, 11.922], [7.792, 2.586, 6.505], [8.871, 6.288, 5.658], [5.32, 6.458, 13.179], [6.744, 7.537, 19.454], [7.884, 7.055, 12.724], [8.246, 1.367, 5.516], [4.809, 8.817, 11.353], [8.867, 2.793, 7.716], [2.811, 1.718, 12.14], [2.251, 5.004, 8.59], [7.91, 5.144, 8.04], [1.377, 5.665, 12.471], [3.472, 9.816, 8.071], [10.267, 9.514, 9.586], [4.232, 0.29, 16.904], [3.862, 7.54, 19.258], [2.046, 9.22, 24.923], [3.859, 5.69, 21.332], [1.033, 5.676, 20.682], [3.918, 4.132, 19.025], [4.745, 3.132, 13.174], [7.288, 5.722, 24.926], [3.661, 9.301, 21.236], [1.624, 3.554, 17.643], [2.36, 7.47, 23.106], [10.103, 9.225, 24.873], [10.1, 5.729, 24.88], [3.095, 9.099, 17.152], [2.236, 0.941, 16.479], [6.141, 0.472, 24.494], [4.89, 3.98, 22.913], [8.732, 5.726, 23.404], [6.588, 0.575, 19.165], [5.099, 7.397, 20.81], [4.89, 0.472, 22.908], [7.616, 3.974, 23.11], [7.666, 5.741, 19.628], [7.615, 0.474, 23.11], [1.02, 9.052, 20.7], [4.846, 5.732, 24.871], [8.994, 5.73, 21.235], [6.689, 3.951, 19.351], [6.144, 3.974, 24.498], [5.031, 0.594, 20.754], [7.614, 7.474, 23.112], [10.176, 3.842, 17.266], [2.363, 0.472, 23.106], [10.142, 0.474, 22.92], [10.102, 2.224, 24.875], [7.289, 9.224, 24.926], [2.361, 3.976, 23.1], [3.478, 9.222, 23.39], [4.847, 9.225, 24.863], [10.48, 0.49, 20.806], [2.725, 9.079, 19.45], [0.898, 0.472, 24.501], [10.142, 3.976, 22.921], [6.14, 7.473, 24.498], [9.12, 0.525, 19.346], [0.898, 3.973, 24.501], [9.346, 7.308, 19.147], [0.896, 7.471, 24.504], [8.979, 9.17, 21.232], [2.045, 5.719, 24.924], [10.609, 9.522, 16.552], [2.045, 2.226, 24.917], [4.346, 2.232, 17.347], [3.84, 2.25, 21.254], [7.709, 2.214, 19.675], [3.481, 5.724, 23.392], [8.73, 9.224, 23.402], [4.848, 2.225, 24.862], [10.587, 3.926, 20.908], [7.289, 2.224, 24.922], [3.985, 0.129, 18.975], [8.282, 8.941, 17.546], [8.732, 2.224, 23.4], [10.494, 7.302, 20.905], [3.48, 2.225, 23.388], [6.321, 2.196, 21.08], [9.001, 2.296, 21.257], [10.143, 7.471, 22.92], [8.273, 0.523, 15.697], [4.999, 4.003, 20.821], [7.649, 9.362, 19.698], [4.89, 7.472, 22.91], [2.526, 7.382, 16.487], [10.098, 1.859, 16.957], [0.734, 0.54, 17.247], [2.962, 5.754, 17.101], [6.175, 9.354, 21.036], [3.216, 2.237, 14.003], [6.969, 4.479, 16.347], [7.891, 5.49, 15.007], [8.04, 3.272, 17.129], [5.933, 9.739, 16.379], [9.954, 7.749, 17.39], [5.201, 4.594, 16.638], [6.429, 8.882, 11.523], [6.71, 3.19, 14.896], [6.286, 5.698, 21.052], [10.213, 4.146, 14.988], [3.457, 3.836, 17.325], [10.488, 6.246, 13.146], [2.65, 6.506, 12.933], [7.308, 9.228, 13.973], [1.229, 0.252, 18.926], [1.179, 7.782, 18.151], [9.642, 6.183, 14.825], [3.766, 7.478, 15.058], [3.116, 3.52, 15.405], [8.942, 7.881, 15.467], [7.614, 9.478, 15.807], [9.897, 5.842, 16.856], [4.1, 0.89, 14.842], [0.912, 7.161, 15.542]]}, "run_times": ["melt and quench of 2 cells with the learned potential PET-MAD, 64 runs (174 atoms): 2,181 to 5,642 s each on 4 vCPUs (AMD EPYC, Intel Xeon).", "r²SCAN relaxation, 128 runs (174 atoms): 111 to 949 s each on 16 vCPUs (AMD EPYC, Intel Xeon).", "HSE06 single point, 4 runs (174 atoms): 442 to 530 s each on 16 vCPUs (AMD EPYC)."]}